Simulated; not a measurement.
{"formula": "AlF3", "space_group": "Pm-3m", "property": "band gap under pressure", "method": {"name": "r²SCAN, from cells of slightly less and more volume with the shape and atoms relaxed, at 0 K", "program": "dft", "known_error": "In our tests of r²SCAN on nine mostly stiff crystals without moments, the gap's dE/d ln V was on average 1.0 eV from the measured one and its dE/dP 7 meV per GPa, though a soft crystal's error per GPa can be many times that."}, "notes": ["The remaining notes are on the crystal's structure and ground state.", "A real form can lie above another if it is made at high pressure or temperature. DFT can also misrank two forms, as r²SCAN puts rutile above anatase, and hcp Co above bcc.", "The gap of a halide in r²SCAN is typically 25 to 35% too narrow, by our tests."], "values": {"gap_slope_with_pressure_meV_per_GPa": 53.8, "gap_slope_with_log_volume_eV": -7.33, "least_direct_gap_slope_with_log_volume_eV": -8.25, "hydrostatic_bulk_modulus_GPa": 136}, "measured": ["Measured on AlF3 (R-3c): bulk modulus 53.06 GPa (powder, 295 K, diamond-anvil X-ray diffraction)."], "structure": {"cell": {"a": 3.596}, "sites": [["Al", "1a", 0, 0, 0], ["F", "3d", 0.5, 0, 0]], "relaxed_in": "r²SCAN", "starting_structure": "a calculated one from the Materials Project"}, "ground_state": {"method": "r²SCAN", "program": "dft", "energy_above_hull_meV_per_atom": 10, "band_gap_eV": 8.66, "magnetic_order": "none"}, "notes_on_the_results": {"notes": ["With 2% less and more volume (steps of 0.02 in ln V), and the shape and atoms relaxed, the pressure changes by +2.84 and −2.62 GPa, which is a bulk modulus of 136 GPa.", "The r²SCAN gap changes by +143 meV when squeezed and by −151 meV when stretched, so dE/d ln V is −7.33 eV and dE/dP is 53.8 meV per GPa.", "The least direct gap changes by +161 meV when squeezed and by −169 meV when stretched, so its dE/d ln V is −8.25 eV and its dE/dP is 60.5 meV per GPa.", "The remaining notes are on the crystal's structure and ground state.", "The crystal's relaxation began in space group P321 with 12 atoms in the primitive cell, and ended within 0.03 Å of the higher symmetry of space group Pm-3m.", "The crystal lies 10 meV per atom above another structure of this formula, a measured one (COD 1000467) in space group R-3c."]}, "run_times": {"this_property": ["r²SCAN relaxation in a fixed cell, 3 runs (4 atoms, 864 k-points, 1 step): 4 to 5 s each on 4 vCPUs (AMD EPYC), summing to 14 s.", "r²SCAN single point with band energies, 3 runs (4 atoms, 256 k-points, bands at 36 k-points): 4 s each on 4 vCPUs (AMD EPYC), summing to 12 s.", "Together these used 1.7 vCPU-minutes."]}}